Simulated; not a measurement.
{"formula": "Ca2SnGe2", "space_group": "P4/mbm", "property": "band gap", "method": {"name": "HSE06, without phonons or spin–orbit coupling", "program": "dft", "known_error": "In our tests HSE06 closed several narrow gaps, of up to 0.3 eV, and an optical one of 0.75 eV. A zero can also be false where the real crystal has a lower symmetry."}, "structure": {"cell": {"a": 7.415, "c": 4.457}, "sites": [["Ca", "4g", 0.1772, 0.6772, 0], ["Sn", "2b", 0, 0, 0.5], ["Ge", "4h", 0.381, 0.881, 0.5]], "relaxed_in": "r²SCAN", "starting_structure": "a calculated one from the Materials Project"}, "values": {"band_gap_eV": 0.0, "band_gap_with_spin_orbit_eV": null}, "ground_state": {"method": "r²SCAN", "program": "dft", "energy_above_hull_meV_per_atom": 19, "band_gap_eV": 0.0, "band_gap_with_spin_orbit_eV": 0.0, "magnetic_order": "none"}, "notes_on_the_results": {"notes": ["HSE06 with spin–orbit coupling wasn't run, since so plain a metal would have no gap with it either."]}, "run_times": {"this_property": ["HSE06 single point with band energies (10 atoms, 64 k-points, bands at 5 k-points): 3.6 min on 16 vCPUs (Intel Xeon)."]}}